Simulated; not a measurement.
{"property": "core-level binding energies and their shifts (XPS)", "surface": "Si(100)-(2×1), with one F on each dimer atom", "species": "N2O (nitrous oxide), after a reaction on the surface. It is split into N2 (with no bond to the surface) and O (bonded to the surface's Si). Within the adsorbate 1 N–O bond opened. Within the slab 1 Si–Si bond opened.", "structure_from": "r²SCAN+rVV10 in our DFT code relaxed it, after a search with a learned potential. That search was for the whole adsorbate and met this product on the way, so other products may lie lower, and the barrier to it wasn't calculated. In that functional it lies at -5.30 eV from the clean slab and the free adsorbate.", "series": ["Core levels of the products of the adsorption of oxidants on Si(100)-(2×1), with one F on each dimer atom, changing the oxidant", "Core levels of the products of the adsorption of N2O on Si(100), changing how the surface is ended"], "slab": "The slab was cut from the bulk crystal, with 7 atomic layers and an H-capped back. The lowest 2 layers and their H are held. Here its cell has 56 Si, 16 H, 8 F, 2 N and O in all, on 1.18 nm², which makes 0.85 of the added species per nm².", "definition": "A binding energy is the energy that takes one electron out of that atom's core shell, with the other electrons relaxed and the nuclei held, as in the main line of an X-ray photoelectron spectrum (XPS). It counts from the clean face's vacuum level, with the substrate's own lines held where they are on the clean face, as spectra are aligned in practice. A measured spectrum counts from the sample's Fermi level, and so lies several eV lower, so it's the distances between the lines here, the substrate's included, that compare with one. A shift is this line less the other, so that a positive one is a higher binding energy. Its initial-state part is the change in the depth of the shell's Kohn–Sham level without a hole, and its final-state part is the rest, which is negative where the hole is better screened. Satellites, multiplets and vibrations are left out.", "method": "Plane-wave PAW DFT in VASP 6.6.1, in r²SCAN, HSE06 and PBEsol, all on that one structure, with a cutoff of 450 eV, real-space projectors, Gaussian smearing of 0.05 eV, a shifted 2×2 mesh, and the Coulomb kernel cut off across the vacuum. The PAW files are Si_GW, H, F, N_GW and O. Each energy is the difference of two self-consistent total energies, with and without the hole (ΔSCF). The hole is spherical and has no spin, and the rest of the core is frozen. The runs have no spin. The electron leaves the slab. Our own classical correction turns the thin slab, with a hole in every cell, into a thick solid with one hole. It treats the hole as a charge in a layered dielectric (after Komsa and Pasquarello, Phys. Rev. Lett. 110, 095505, 2013), whose permittivity is the slab's own answer to a field in r²SCAN. With a hole the bands' fillings are held, with few or no empty bands, so VASP's warnings of too few bands and of their order are expected. The energy is minimised until a step gains under 3 meV, or for at most 16 steps (twice, if those still gain over 30), in PBEsol from the ground state's orbitals, and then in each other functional from the last one's. That aims at the state which grows out of the ground state, though where the hole pulls an empty level down, electrons can drift into it. HSE06 took one point of that mesh, plus r²SCAN's change from there to the whole mesh. Charges are Bader's, from critic2, and count the hole's own. They're only a rough guide to a shift, since a hole makes its atom's basin swell, and the border between two atoms of one element moves easily. So a species' gain of Bader electrons overstates what the hole draws from the slab, most of all where its atom is bonded to the surface. A bond here is a distance within about 0.4 Å of the sum of two covalent radii.", "scale": "The calculation gives only differences, so each functional is made to match one measured line of each element, which no shift depends on: O 1s at 539.9 eV in H2O gas (as given by Ozaki et al., 2016); N 1s at 405.52 eV in NH3 gas (as given by Jana and Herbert, 2023); Si 2p3/2 at 107.1 eV in SiH4 gas (our estimate from the 107.3 eV that Ozaki et al., 2016 give for Si 2p, which we take for the doublet's centre).", "known_errors": "Our lab check was on bare and ended faces of Si, Ge, diamond and SiC, small organic molecules on Si and Ge, and bare III–V faces. r²SCAN missed 31 measured shifts between two lines of one element in one sample by 0.12 eV on average, or 25% of their mean size (HSE06 by 0.12 eV and PBEsol by 0.14 eV), and by 0.6 at most, and had the right sign in 24 of the 25 of 0.2 eV or more. It missed 6 distances between lines of unlike elements by 0.17 eV on average, or 0.06% (HSE06 by 0.16 eV and PBEsol by 0.24 eV), and by 0.3 at most. In a change of those from one species or surface to another it missed by 0.23 eV, or 25% of the changes' mean size. That met our own marks. On the molecules by which we chose the PAW files, r²SCAN's shifts differed on average from those of all-electron PySCF, whose whole core relaxes, by 0.03 eV for O (2%; 8 molecules; 0.05 eV in the final-state part alone), 0.04 eV for N (1%; 8 molecules; 0.02 eV in the final-state part alone) and 0.18 eV for Si (7%; 6 molecules; 0.11 eV in the final-state part alone). In tests on a few insulators and semiconductors, a line moved by 0.03 eV on average and 0.16 at most with the holes twice as far apart, at the same coverage (21 holes, in PBEsol); by 0.03 eV on average and 0.10 at most with a thicker slab (9 holes, in PBEsol); by 0.01 eV on average and 0.08 at most with a finer k-mesh (15 holes, in PBEsol); by 0.03 eV on average and 0.13 at most with a cutoff of 600 eV and exact projectors (9 holes, in r²SCAN). No shift of a surface species from a free molecule was checked against measurements, and such a one also has the error of the face's vacuum level. The lines are for this coverage, and include the field of the species in the other cells. In three PBEsol tests outside metals, a quarter of the coverage moved a line by 0.14 to 0.37 eV, or 14 to 27% of the species' change to the vacuum level. A line also depends on its structure: bonds 0.02 Å shorter moved one molecule's Hf 4f by 0.22 eV.", "substrate": {"about": "Its own lines are of a hole on one atom near the clean slab's middle, which is only 6 Å under its outermost atoms, moved by their initial-state shifts to the mean of that element's atoms there.", "binding_energy_eV": {"Si 2p3/2": {"r²SCAN": 105.54, "HSE06": 105.72, "PBEsol": 105.63}}, "standard_deviation_of_those_atoms'_levels_in_r²SCAN_eV": {"Si": 0.11}, "electronic_permittivity_in_the_slab's_middle_in_r²SCAN": 11.3, "change_of_the_vacuum_level_from_the_clean_face's_in_r²SCAN_eV": -0.1}, "lines": [{"line": "O 1s", "atom": "O1", "which_is": "O, bonded to 2 Si of the surface", "atoms_like_it_with_itself": 1, "bond_lengths_ang": {"surface Si": [1.64, 1.64]}, "height_over_the_clean_face's_outermost_heavy_atom_ang": -0.9, "binding_energy_eV": {"r²SCAN": 537.86, "HSE06": 537.86, "PBEsol": 537.83}, "shifts": [{"from": "free N2O's O bonded to N", "eV": {"r²SCAN": -3.94, "HSE06": -3.82, "PBEsol": -3.99}, "initial-state_part_in_r²SCAN_eV": -0.71, "final-state_part_in_r²SCAN_eV": -3.23}], "in_r²SCAN": {"bader_charge_without_and_with_the_hole_e": [-1.61, -0.94], "species'_gain_of_bader_electrons_with_the_hole": 0.32, "correction_for_the_hole's_images_already_included_eV": 2.41}}, {"line": "N 1s", "atom": "N2", "which_is": "N in N2 (which has no bond to the surface), bonded to N", "atoms_like_it_with_itself": 2, "bond_lengths_ang": {"N": [1.09]}, "height_over_the_clean_face's_outermost_heavy_atom_ang": 2.3, "rerun": "So r²SCAN and HSE06 were run again from r²SCAN's own ground state, which stops sooner, with less of that transfer, and those are the values here. Where a transfer is real, the first value may be the better one. PBEsol's correction for the images takes the new dipole too. At first r²SCAN gave 407.52 eV.", "doubt": "Its energy was slow to settle, probably as electrons drifted into a level that the hole pulls down. So every functional's value may include some or all of that transfer, and a measured line may be split, or lie higher. ", "binding_energy_eV": {"r²SCAN": 408.38, "PBEsol": 408.2}, "shifts": [{"from": "free N2O's N bonded to N", "eV": {"r²SCAN": -0.14, "PBEsol": -0.26}, "initial-state_part_in_r²SCAN_eV": 0.7, "final-state_part_in_r²SCAN_eV": -0.84}], "in_r²SCAN": {"bader_charge_without_and_with_the_hole_e": [null, -0.44], "species'_gain_of_bader_electrons_with_the_hole": 0.25, "correction_for_the_hole's_images_already_included_eV": 3.01}}, {"line": "Si 2p3/2", "atom": "Si3", "which_is": "surface Si bonded to F and 2 Si, and to O of the species", "atoms_like_it_with_itself": 2, "bond_lengths_ang": {"F": [1.59], "Si": [2.35, 2.35], "species O": [1.64]}, "height_over_the_clean_face's_outermost_heavy_atom_ang": -1.4, "binding_energy_eV": {"r²SCAN": 107.51, "HSE06": 107.65, "PBEsol": 107.4}, "shifts": [{"from": "the substrate's own line", "eV": {"r²SCAN": 1.97, "HSE06": 1.93, "PBEsol": 1.76}, "initial-state_part_in_r²SCAN_eV": 1.09, "final-state_part_in_r²SCAN_eV": 0.88}], "in_r²SCAN": {"bader_charge_without_and_with_the_hole_e": [1.7, 0.94], "correction_for_the_hole's_images_already_included_eV": 2.35}}], "agreement_of_the_functionals": {"shifts_whose_sign_they_agree_on": 3, "shifts_whose_sign_they_disagree_on": 0, "their_mean_span": "0.22 eV, or 11% of the shifts' mean size"}, "clean_face's_top_atoms'_binding_energies_in_r²SCAN_eV": ["Si bonded to F and 3 Si, 1.5 Å deep: 106.64", "Si bonded to 4 Si, 2.7 Å deep: 105.44"], "structure": {"about": "In Å, with z along the outward normal. The atoms with lines are numbered, and the rest of the species and the slab's nearest atoms follow.", "cell_ang": [[10.872, 0.0, 0.0], [0.0, 10.872, 0.0], [0.0, 0.0, 23.0]], "atoms": ["O1 0.00 0.00 0.00", "N2 4.06 4.07 3.18", "Si3 1.09 -1.09 -0.55", "N 4.07 4.07 2.08", "F 1.77 -1.77 0.71", "Si -1.09 1.09 -0.55", "Si -0.06 -2.70 -1.83", "Si 2.69 0.05 -1.84", "F -1.77 1.77 0.71", "F 1.40 3.95 0.88", "F 3.95 1.41 0.88", "F 6.74 4.21 0.88", "F 4.21 6.74 0.88", "Si 0.05 2.69 -1.84", "Si -2.70 -0.06 -1.83", "Si 1.86 3.57 -0.61", "Si 3.57 1.86 -0.61", "Si 6.30 4.58 -0.62", "Si 4.58 6.30 -0.62"]}, "run_times": ["the ground state of a slab in VASP, in PBEsol and then r²SCAN, with its answer to a field (83 atoms): 608 s on 16 vCPUs (AMD EPYC).", "the ground state of a slab in VASP, in PBEsol and then r²SCAN and then HSE06 (83 atoms): 750 s on 16 vCPUs (AMD EPYC).", "a core hole of a slab in VASP, in PBEsol and then r²SCAN, 3 runs (83 atoms): 179 to 274 s each on 16 vCPUs (AMD EPYC).", "a core hole of a slab in VASP, in PBEsol and then r²SCAN and then HSE06, 3 runs (83 atoms): 327 to 663 s each on 16 vCPUs (AMD EPYC, Intel Xeon).", "a core hole of a slab in VASP, in r²SCAN (83 atoms): 348 s on 16 vCPUs (AMD EPYC).", "a core hole of a slab in VASP, in r²SCAN and then HSE06 (83 atoms): 1,238 s on 16 vCPUs (AMD EPYC)."]}